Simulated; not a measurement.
{"film": "amorphous In–Ga–Zn oxide (In:Ga:Zn = 1:1:2)", "defect": "two H in an oxygen vacancy", "method": "Plane-wave PAW DFT in VASP 6.6.1, with the potentials In_d, Ga_d_GW, Zn, O and H, at 450 eV, in a periodic amorphous cell of about 72 metal atoms, made self-consistent at the one k-point (¼, ¼, ¼). Each run begins with a rough one in PBEsol, which in a charged cell gives a BRMIX warning, as it starts from neutral atoms. Every run is a single point at a structure that r²SCAN relaxed in our DFT code, in a cell that a learned potential had quenched. A defect's structure is a minimum from a search about one site. It needn't be the lowest there, nor its charge the stable one. The cell has one defect for about 100 O, and a uniform background cancels any charge. Its O are matched to the perfect film's by the least movement, which also names any vacant site, and a distance from the defect is from the nearest of that site and its H. r²SCAN and LAK are meta-GGAs, and HSE06 is a screened hybrid. A quadrupole coupling, as NMR sees it, is C_Q = eQV_zz/h, where V_zz is the largest principal value in size of the electric field gradient at the nucleus, with the atoms at rest and no spin. η is that tensor's asymmetry, from 0 to 1, and near 1 the sign of C_Q means little. Q is 2.85783 for ²H, −25.58 for ¹⁷O, 772 for ¹¹⁵In, 107 for ⁷¹Ga and 122 for ⁶⁷Zn, in mb (Pyykkö, Mol. Phys. 116, 1328, 2018), the last good to 8%. The cores are frozen, so their polarisation is left out. The atoms described are any H, any hydroxyl's O, the nearest metal to any H on metal and, where electrons are trapped, the nearby metal or pair of metals whose spheres gain most s electrons in r²SCAN. Beside an H, those must also match the metals that hold the electrons in our DFT code. If that leaves no O or no metal, the most changed one is added, which is that within 4 Å whose 1s level the defect moves most, up or down. In, Ga and Zn count as bonded to O within 2.65, 2.35 and 2.5 Å, and to H within 2.45, 2.2 and 2.25, and H to O within 1.3.", "film's_making": "The film is modelled by 8 cubic, periodic and stoichiometric cells of 162 atoms, with no surface and no hydrogen of their own. A learned potential cooled each from a melt, at 30 K/ps from 1,900 to 700 K, at no pressure. Most compositions were cooled more slowly, but those like this one then tend to crystallise. r²SCAN relaxed the cells to zero pressure, though a cube keeps a shear stress of about 1 GPa, and aged them: it put a vacancy (neutral, and +2) or a proton at each O, or a hydride beside each metal atom, relaxed, undid that and relaxed again, and kept any form that was over 0.04 eV lower with no O–O or metal–metal bond. A wider search can still find lower ones. A sputtered or ALD film isn't made so, and its structure may differ.", "known_errors": "Against PySCF's r²SCAN with all electrons in 11 small molecules, the gradients at In, Ga and Zn were on average 10 to 12% too small with the usual potentials, and 2 to 4% with semicore ones, which free the next s and p shells. With either they were about 4% too small at O, and 3% too large at H. In four cells of amorphous InGaZnO₄, semicore potentials raised In's by 10%, Ga's by 9% and Zn's by 4%. No value here is corrected for that. In five defects' cells with the usual potentials, a cutoff of 600 eV or four k-points moved an element's in r²SCAN by under 1% on average. No larger cell was tried, and no second code has repeated a film.", "lab_check": "Against seven measured couplings of Zn, Ga and O in crystalline oxides and hydroxides, r²SCAN's median miss was 20%, which misses our bar of 15%, LAK's 20% and HSE06's 18%. r²SCAN's were 20 to 26% too small at three Ga, 43% at the one Zn, and up to 17% too large at three O. With semicore potentials, which we tried afterwards, its median miss was 18%. We found none at In or H, or in a film.", "series": "Quadrupole couplings: pairs of H in oxygen vacancies in amorphous In–Ga–Zn oxide (In:Ga:Zn = 1:1:2)", "cell": {"name": "cell 6, site 116", "atoms_with_no_defect": "In18 Ga18 Zn36 O90", "side_Å": 12.8, "film's_density_g/cm³": 5.67}, "charge": "0", "hydrogen_is": "two H on metals", "metals_about_the_vacant_site_in_the_perfect_film": "InZn3", "atoms_within_4_Å_of_the_defect_or_described_below,_by_their_numbers_in_this_cell,_xyz_in_Å": "the vacant site: -1.01 0.08 0.59; H 161: 0.00 0.00 0.00; H 162: -1.60 -1.31 1.46; Zn 65: -0.20 1.57 -0.61; Zn 38: 0.24 -0.93 1.41; In 6: -2.44 -1.28 -0.05; O 118: -2.94 0.61 -0.76; O 154: 0.32 -2.70 2.02; O 86: -0.91 0.17 3.34; O 82: -1.27 2.55 1.14; Zn 62: -2.11 1.38 2.50; O 138: -2.67 -2.92 3.27; O 115: 1.69 0.19 2.06; O 127: -0.35 0.70 -2.58; O 142: -4.30 -1.26 1.41; O 135: 1.72 2.20 -0.62; In 13: -1.15 -4.07 2.41; O 153: -1.30 -2.17 -1.57; Ga 30: -3.98 -3.04 1.94; Zn 55: 2.70 1.06 0.75; Zn 47: -0.09 -1.15 -2.79; In 4: -1.88 -1.42 4.52; O 131: -2.76 -4.16 0.97; Zn 67: -4.01 1.84 0.37; Ga 24: 0.89 0.79 3.58; O 133: -1.34 3.01 -1.61; O 107: -4.14 -2.24 -1.11; In 15: -2.35 1.26 -2.69; O 91: -3.99 1.57 2.28; O 113: 1.46 -2.31 -2.69; O 140: -3.96 -0.71 4.44", "nuclei": [{"nucleus": "²H of atom 161", "is": "an H on metal", "neighbours_(and_how_many_O_each_metal_has)": "Zn at 1.69 Å (4 O), Zn at 1.71 Å (3 O); nearest O at 2.67 and 2.69 Å", "C_Q_MHz": {"r²SCAN": 0.069, "LAK": 0.071, "HSE06": 0.073}, "η": {"r²SCAN": 0.1, "LAK": 0.1, "HSE06": 0.09}}, {"nucleus": "²H of atom 162", "is": "an H on metal", "neighbours_(and_how_many_O_each_metal_has)": "In at 1.73 Å (4 O), Zn at 1.88 Å (3 O); nearest O at 2.44 and 2.50 Å", "C_Q_MHz": {"r²SCAN": 0.06, "LAK": 0.063, "HSE06": 0.061}, "η": {"r²SCAN": 0.34, "LAK": 0.34, "HSE06": 0.36}}, {"nucleus": "¹⁷O of atom 82", "is": "the most changed O within 4 Å", "neighbours_(and_how_many_O_each_metal_has)": "Zn at 1.89 Å (4 O), Zn at 1.98 Å (3 O), Zn at 2.05 Å (4 O), Zn at 2.27 Å (4 O)", "from_the_defect_Å": 2.54, "in_the_perfect_film": "Zn at 1.86 Å (4 O), Zn at 1.99 Å (4 O), Zn at 2.01 Å (4 O), Zn at 2.18 Å (5 O)", "moved_from_there_Å": 0.16, "in_the_perfect_film_in_r²SCAN": {"C_Q_MHz": -1.88, "η": 0.84}, "C_Q_MHz": {"r²SCAN": 1.76, "LAK": 1.64, "HSE06": 1.85}, "η": {"r²SCAN": 0.46, "LAK": 0.49, "HSE06": 0.43}}, {"nucleus": "⁶⁷Zn of atom 65", "is": "the nearest metal to an H on metal", "neighbours": "O at 2.02, 2.10, 2.15 and 2.27 Å; H at 1.69 Å; nearest metal In at 3.01 Å", "from_the_defect_Å": 1.69, "in_the_perfect_film": "O at 2.01, 2.04, 2.14, 2.14 and 2.18 Å; nearest metal Zn at 3.06 Å", "moved_from_there_Å": 0.14, "in_the_perfect_film_in_r²SCAN": {"C_Q_MHz": -9.7, "η": 0.73}, "C_Q_MHz": {"r²SCAN": -12.6, "LAK": -13.1, "HSE06": -13.2}, "η": {"r²SCAN": 0.19, "LAK": 0.21, "HSE06": 0.19}}, {"nucleus": "¹¹⁵In of atom 6", "is": "the nearest metal to an H on metal", "neighbours": "O at 2.08, 2.09, 2.23 and 2.37 Å; H at 1.73 Å; nearest metal Zn at 2.87 Å", "from_the_defect_Å": 1.73, "in_the_perfect_film": "O at 2.07, 2.08, 2.12, 2.12 and 2.26 Å; nearest metal Zn at 2.91 Å", "moved_from_there_Å": 0.13, "in_the_perfect_film_in_r²SCAN": {"C_Q_MHz": 221, "η": 0.31}, "C_Q_MHz": {"r²SCAN": -341, "LAK": -337, "HSE06": -356}, "η": {"r²SCAN": 0.72, "LAK": 0.73, "HSE06": 0.72}}], "other_atoms_within_4_Å": {"columns": "the atom (and its neighbours), its distance from the defect in Å, C_Q in MHz in the perfect film in r²SCAN, the same here in r²SCAN, LAK and HSE06, and η here in r²SCAN", "rows": ["Zn 38 (3 O and 2 H, was 4 O) 1.71 42.0 37.7 38.3 38.6 0.59", "O 118 (In2Zn, was In2Zn2) 2.41 2.05 3.96 3.69 4.19 0.35", "O 154 (InZn2) 2.44 4.94 4.47 4.03 4.72 0.74", "O 86 (InGaZn2) 2.50 4.06 4.28 4.10 4.41 0.29", "Zn 62 (3 O, was 4 O) 2.57 25.9 48.5 49.5 49.2 0.41", "O 138 (In2Ga) 2.64 5.10 5.39 5.08 5.60 0.90", "O 115 (GaZn2) 2.67 4.81 4.83 4.47 4.96 0.69", "O 127 (InZn3) 2.69 -1.23 -1.39 -1.33 -1.53 0.71", "O 142 (In2GaZn, was In2Ga) 2.70 5.83 4.74 4.53 4.93 0.61", "O 135 (In2Zn2) 2.86 -3.50 -3.05 -2.90 -3.18 0.69", "In 13 (5 O) 2.95 -228 245 243 261 0.64", "O 153 (In2Zn2) 2.98 -3.23 -3.25 -3.01 -3.50 0.71", "Ga 30 (4 O) 2.98 31.6 33.4 33.6 34.2 0.46", "Zn 55 (4 O) 3.00 25.9 24.8 25.3 25.2 0.70", "Zn 47 (4 O) 3.02 -26.3 -22.8 -23.0 -23.8 0.43", "In 4 (6 O) 3.08 -118 -106 -105 -111 0.57", "O 131 (InGa2) 3.11 -4.07 -4.17 -3.94 -4.34 0.55", "Zn 67 (4 O) 3.49 -18.4 -14.3 -14.6 -15.2 0.62", "Ga 24 (4 O) 3.61 -13.0 -15.0 -14.8 -15.5 0.54", "O 133 (InGaZn2) 3.67 2.43 1.97 -1.83 -2.12 1.00", "O 107 (InGaZn2) 3.73 2.58 3.35 3.11 3.51 0.47", "In 15 (6 O) 3.74 -267 -336 -334 -355 0.80", "O 91 (InZn3) 3.74 2.84 2.75 2.65 2.80 0.30", "O 113 (InZn3, was In2Zn2) 3.83 -2.28 -2.10 -1.87 -2.26 0.29", "O 140 (In2Zn2) 3.85 -2.34 -2.11 -1.94 -2.33 0.65"]}, "run_times": ["r²SCAN ground state, with core levels and field gradients, in VASP, 2 runs (162 to 163 atoms): 575 to 588 s each on 16 vCPUs (AMD EPYC).", "LAK ground state, with core levels and field gradients, in VASP (163 atoms): 821 s on 16 vCPUs (AMD EPYC).", "HSE06 ground state, with core levels and field gradients, in VASP (163 atoms): 2,623 s on 16 vCPUs (Intel Xeon)."]}